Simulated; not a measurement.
{"material": "amorphous SiO₂/largely crystalline HfO₂ with an oxide layer of 75% Ba and 25% Sr", "family": "dipole layers between amorphous silica and largely crystalline hafnia", "design": {"dopant": "Sr", "codopant": "Ba", "share": 75}, "added_cations_1e14_per_cm2": {"Ba": 5.44, "Sr": 1.81}, "method": "Learned potentials made this structure. NEP89 quenched the two films, and PET-MAD relaxed them, and then, with every mass set to 25 u, melted the middle of the stack at 5000 K, held it at 3200 K for 4.5 ps, cooled it to 1400 K in 9 ps and then to 100 K, and relaxed it. r²SCAN at 500 eV (PAW, Γ point, dipole correction) then relaxed it for up to 12 steps, towards 0.12 eV/Å. Atoms tagged 0 stayed where the potentials put them, and those tagged 2 moved as one body. The undoped stacks' and crystalline oxides' values were calculated beforehand in the DFT code, with the same PAW files. A threshold shift is the vacuum step of a blank, which is the same stack with a layer of HfO₂, less this stack's.", "check_against_measurements": "This method missed its check: for six elements, differences between mean shifts were 0.32 V off, where 0.25 was allowed and predicting no change gives 0.44. That supports a large change's direction, and not its size. The other quantities are unchecked. No measured shift was compared for Ba. Measured with Sr alone, in other stacks: the most negative of five caps of unknown dose (Kirsch et al., Applied Physics Letters, 2008), whose shifts were 0.25 to 0.6 V in size (Sivasubramani et al., VLSI Symposium 2007).", "limits": "There is no silicon channel, gate metal or fixed charge, and the layer was put at the interface by hand. The potentials have no explicit long-range electrostatics. PET-MAD's energies favour large dipoles more than r²SCAN's do, so it probably exaggerates differences between layers. The slab's free faces can set its gap. The melt's height is fixed by an assumed volume for each oxide, which the added thickness mostly repeats.", "note": "This is one small glass. Its step scatters from glass to glass by 0.6 to 1.2 V, depending on the layer, so only the mean of many is a prediction. A state's shares are as the DFT code divides it among the atoms, and another division would give other shares.", "zero_of_the_shifts": "The blank only adds HfO₂ to HfO₂, which should shift nothing, yet its vacuum step lies 0.26 ± 0.05 V from that of the stack with no layer, for an unknown cause. So the zero of these shifts is unsure by about that much, and those from the blank were mostly more negative than the measured ones.", "threshold_shift_of_all_cells_V": {"mean": -1.369, "standard_error": 0.078, "cells": 128, "mean_from_the_stack_with_no_layer": -1.104}, "r2SCAN": {"vacuum_step_hafnia_less_silica_eV": -0.336, "slab_gap_eV": 4.198, "highest_filled_state_shares": {"Si": 0.0, "O": 0.95, "Hf": 0.05, "Ba": 0.0, "Sr": 0.0}, "lowest_empty_state_shares": {"Si": 0.05, "O": 0.54, "Hf": 0.08, "Ba": 0.31, "Sr": 0.02}, "threshold_shift_V": -1.505, "largest_force_left_eV_per_angstrom": 0.06, "dopants": {"Ba": {"effective_coordination_number": 4.8, "oxygen_bond_angstrom": 2.637, "share_of_its_oxygens_on_Si": 0.46, "share_of_its_oxygens_on_Hf": 0.62}, "Sr": {"effective_coordination_number": 4.62, "oxygen_bond_angstrom": 2.54, "share_of_its_oxygens_on_Si": 1.0, "share_of_its_oxygens_on_Hf": 0.0}}, "Si_O_Si_bridges": 42, "oxygens_on_one_Si": 12, "O_O_bonds": 0}, "structure_from_the_learned_potentials": {"cell_angstrom": [10.5, 10.5, 30.0], "elements": "Si O O O O Si Si O O O Si O Si O O Si Si O Si Si O O O O O O O Si O O Si O O O O O O O Si O Si Si O O Si O Si O O O O Si O O O O Si O O O Si O O Si O O Si O O Si Si Si O O O O Hf O O Hf Hf O O O O O Hf O O O O O Hf O O O Hf O O O O O O Hf O O Hf Hf Hf O O O O O Hf O O Hf Hf Hf O O Hf O O Hf O O O O Hf Hf O O Hf O Hf O Hf Hf O Hf Hf O Ba Ba Ba O Sr Ba Sr O O O O Ba O O O Ba", "tags": "1111101001001000110101010100110100111100100110101001001000011110010110111121112112111211121211222122111121221212211111122222212121221122221222221111111111111111", "positions_angstrom": [[7.086, 4.158, 15.37], [7.105, 9.407, 11.988], [3.213, 0.154, 11.927], [9.636, 2.005, 13.146], [0.687, 9.255, 14.571], [1.683, 9.349, 6.072], [9.19, 6.901, 9.786], [3.358, 4.165, 8.667], [4.925, 0.256, 5.829], [9.656, 9.555, 12.52], [9.61, 0.079, 6.256], [5.833, 0.377, 8.296], [4.959, 8.77, 14.144], [0.012, 7.313, 8.948], [5.95, 8.423, 5.5], [5.747, 9.278, 8.566], [8.209, 1.985, 10.184], [1.286, 6.72, 12.289], [7.364, 8.308, 6.344], [8.596, 9.568, 11.328], [2.105, 6.207, 7.915], [7.827, 5.571, 14.822], [8.967, 1.576, 6.078], [0.394, 4.232, 12.499], [4.511, 8.769, 7.62], [5.454, 8.949, 10.096], [7.072, 8.589, 7.927], [4.584, 9.181, 6.026], [9.48, 2.878, 10.688], [3.513, 8.347, 14.724], [1.116, 0.447, 8.377], [4.839, 8.439, 12.502], [8.209, 4.13, 6.768], [3.106, 8.949, 5.348], [8.928, 0.261, 14.844], [9.575, 5.902, 10.973], [8.693, 8.341, 10.29], [8.599, 0.43, 10.486], [8.014, 2.541, 7.0], [8.266, 6.064, 8.668], [9.663, 9.441, 14.167], [0.682, 6.831, 7.543], [0.907, 7.991, 6.465], [1.306, 1.992, 11.678], [7.542, 7.17, 15.14], [1.533, 2.036, 8.362], [10.419, 2.767, 11.99], [8.243, 2.182, 8.572], [1.429, 5.025, 10.19], [2.145, 10.183, 7.384], [6.48, 2.259, 6.592], [2.347, 1.016, 10.947], [10.131, 0.107, 7.813], [10.202, 5.732, 6.887], [5.538, 4.123, 14.978], [7.892, 6.78, 6.175], [8.597, 5.654, 7.119], [3.987, 2.076, 7.402], [8.492, 9.428, 5.936], [6.632, 6.781, 11.271], [0.598, 5.546, 11.526], [3.75, 6.358, 10.021], [6.82, 2.421, 10.83], [5.31, 1.259, 7.033], [0.48, 10.253, 5.378], [3.427, 1.931, 10.056], [3.064, 2.584, 8.6], [1.478, 0.006, 9.916], [6.078, 7.613, 14.565], [2.675, 5.5, 9.235], [6.074, 8.22, 11.458], [9.17, 1.912, 14.725], [3.672, 0.114, 21.039], [5.449, 5.401, 18.903], [1.95, 9.295, 22.838], [7.21, 0.211, 20.983], [5.502, 1.427, 20.466], [3.763, 2.604, 20.644], [8.948, 9.295, 22.836], [3.485, 9.535, 19.224], [2.091, 6.684, 20.462], [3.7, 8.968, 24.65], [1.611, 5.707, 18.814], [3.531, 3.979, 17.114], [9.07, 3.015, 18.982], [1.946, 1.322, 22.636], [2.246, 9.559, 15.89], [0.162, 2.773, 20.962], [1.992, 0.433, 18.948], [5.449, 4.043, 22.836], [10.236, 2.559, 15.683], [8.95, 4.046, 22.84], [5.509, 6.539, 20.547], [2.778, 0.886, 15.687], [3.699, 1.276, 24.59], [0.198, 6.528, 24.601], [3.701, 10.407, 23.12], [9.144, 0.388, 18.865], [7.199, 6.526, 24.596], [1.95, 4.046, 22.835], [0.206, 5.646, 20.998], [5.157, 0.174, 18.88], [0.207, 0.21, 20.986], [0.154, 4.156, 19.514], [0.202, 3.717, 24.65], [1.836, 3.136, 19.098], [5.449, 7.822, 24.226], [0.198, 10.409, 23.121], [7.261, 4.047, 19.018], [7.198, 3.717, 24.652], [5.478, 2.823, 18.804], [0.198, 8.97, 24.649], [8.947, 1.323, 22.64], [7.029, 7.771, 20.259], [3.774, 3.973, 19.061], [3.652, 5.344, 20.919], [7.223, 5.295, 20.955], [8.901, 1.526, 20.504], [8.76, 6.757, 20.514], [8.948, 7.823, 24.227], [8.95, 6.574, 22.642], [3.7, 6.526, 24.598], [5.448, 2.571, 24.226], [5.447, 1.322, 22.64], [0.199, 1.276, 24.593], [1.944, 1.655, 20.572], [7.197, 8.968, 24.651], [4.023, 7.724, 19.989], [5.447, 6.57, 22.643], [9.579, 8.087, 19.301], [8.949, 2.571, 24.226], [1.948, 7.824, 24.23], [0.731, 9.126, 17.223], [8.957, 5.48, 18.98], [0.199, 5.161, 23.127], [5.45, 9.293, 22.834], [3.7, 5.16, 23.125], [7.2, 1.275, 24.597], [0.259, 9.728, 19.074], [7.2, 5.158, 23.124], [1.948, 6.574, 22.645], [1.949, 2.571, 24.222], [7.2, 10.409, 23.123], [3.699, 3.717, 24.65], [10.128, 6.829, 17.012], [1.983, 3.161, 15.145], [7.264, 9.359, 18.305], [1.683, 8.53, 19.987], [2.654, 8.281, 11.348], [5.119, 1.742, 16.412], [5.507, 0.912, 12.291], [7.175, 2.674, 20.573], [3.537, 8.879, 17.344], [7.26, 4.1, 16.989], [7.503, 7.35, 16.724], [5.949, 4.845, 10.039], [7.728, 2.722, 14.789], [5.438, 10.259, 14.421], [8.774, 8.088, 14.554], [4.586, 6.259, 16.505]]}, "structure_after_r2SCAN": {"cell_angstrom": [10.5, 10.5, 30.0], "elements": "Si O O O O Si Si O O O Si O Si O O Si Si O Si Si O O O O O O O Si O O Si O O O O O O O Si O Si Si O O Si O Si O O O O Si O O O O Si O O O Si O O Si O O Si O O Si Si Si O O O O Hf O O Hf Hf O O O O O Hf O O O O O Hf O O O Hf O O O O O O Hf O O Hf Hf Hf O O O O O Hf O O Hf Hf Hf O O Hf O O Hf O O O O Hf Hf O O Hf O Hf O Hf Hf O Hf Hf O Ba Ba Ba O Sr Ba Sr O O O O Ba O O O Ba", "tags": "1111101001001000110101010100110100111100100110101001001000011110010110111121112112111211121211222122111121221212211111122222212121221122221222221111111111111111", "positions_angstrom": [[6.866, 3.613, 15.105], [7.08, 9.412, 11.964], [3.334, 0.18, 11.96], [9.86, 1.78, 13.182], [0.588, 8.79, 14.453], [1.683, 9.349, 6.072], [9.184, 6.876, 9.774], [3.358, 4.165, 8.667], [4.925, 0.256, 5.829], [9.661, 9.283, 12.392], [9.61, 0.079, 6.256], [5.833, 0.377, 8.296], [4.906, 8.472, 14.112], [0.012, 7.313, 8.948], [5.95, 8.423, 5.5], [5.747, 9.278, 8.566], [8.23, 1.919, 10.181], [1.281, 6.607, 12.333], [7.364, 8.308, 6.344], [8.556, 9.494, 11.258], [2.105, 6.207, 7.915], [7.523, 5.094, 14.611], [8.967, 1.576, 6.078], [0.325, 4.159, 12.494], [4.511, 8.769, 7.62], [5.447, 8.897, 10.07], [7.072, 8.589, 7.927], [4.584, 9.181, 6.026], [9.532, 2.749, 10.709], [3.426, 8.026, 14.573], [1.116, 0.447, 8.377], [4.831, 8.318, 12.465], [8.209, 4.13, 6.768], [3.106, 8.949, 5.348], [8.885, -0.128, 14.66], [9.578, 5.89, 10.966], [8.6, 8.305, 10.184], [8.64, 0.364, 10.444], [8.014, 2.541, 7.0], [8.266, 6.064, 8.668], [9.58, 9.012, 14.014], [0.682, 6.831, 7.543], [0.907, 7.991, 6.465], [1.431, 2.005, 11.679], [7.428, 6.729, 14.95], [1.533, 2.036, 8.362], [10.486, 2.659, 11.995], [8.243, 2.182, 8.572], [1.418, 4.992, 10.176], [2.145, 10.183, 7.384], [6.48, 2.259, 6.592], [2.458, 1.002, 10.946], [10.131, 0.107, 7.813], [10.202, 5.732, 6.887], [5.394, 3.364, 14.494], [7.892, 6.78, 6.175], [8.597, 5.654, 7.119], [3.987, 2.076, 7.402], [8.492, 9.428, 5.936], [6.675, 6.776, 11.28], [0.584, 5.474, 11.525], [3.724, 6.348, 10.063], [6.874, 2.347, 10.895], [5.31, 1.259, 7.033], [0.48, 10.253, 5.378], [3.479, 1.926, 10.027], [3.064, 2.584, 8.6], [1.534, 0.018, 9.918], [5.944, 7.234, 14.492], [2.675, 5.5, 9.235], [6.069, 8.206, 11.427], [9.135, 1.514, 14.646], [3.407, -0.438, 20.901], [5.188, 4.9, 18.74], [1.691, 8.722, 22.703], [6.949, -0.346, 20.835], [5.226, 0.886, 20.343], [3.471, 2.061, 20.498], [8.69, 8.722, 22.701], [3.24, 8.952, 19.12], [1.849, 6.122, 20.364], [3.442, 8.396, 24.516], [1.468, 5.083, 18.721], [3.345, 3.502, 16.957], [8.775, 2.443, 18.831], [1.687, 0.75, 22.501], [2.087, 9.007, 15.834], [-0.101, 2.204, 20.807], [1.751, -0.163, 18.808], [5.19, 3.47, 22.701], [10.028, 2.138, 15.779], [8.691, 3.474, 22.705], [5.262, 5.982, 20.424], [2.609, 0.334, 15.753], [3.44, 0.703, 24.456], [-0.061, 5.955, 24.466], [3.442, 9.835, 22.985], [8.885, -0.192, 18.717], [6.941, 5.954, 24.461], [1.692, 3.474, 22.7], [-0.052, 5.07, 20.839], [4.896, -0.367, 18.752], [-0.052, -0.368, 20.836], [-0.109, 3.552, 19.363], [-0.057, 3.144, 24.515], [1.562, 2.525, 18.912], [5.19, 7.25, 24.091], [-0.06, 9.837, 22.986], [6.985, 3.493, 18.89], [6.939, 3.144, 24.517], [5.199, 2.33, 18.724], [-0.06, 8.398, 24.514], [8.688, 0.75, 22.505], [6.79, 7.189, 20.122], [3.448, 3.47, 18.945], [3.413, 4.769, 20.783], [6.967, 4.71, 20.79], [8.629, 0.938, 20.362], [8.518, 6.168, 20.366], [8.69, 7.25, 24.092], [8.692, 6.001, 22.507], [3.442, 5.954, 24.463], [5.19, 1.998, 24.091], [5.188, 0.749, 22.505], [-0.06, 0.704, 24.458], [1.683, 1.065, 20.428], [6.939, 8.395, 24.516], [3.768, 7.199, 19.997], [5.188, 5.997, 22.508], [9.334, 7.51, 19.173], [8.69, 1.999, 24.091], [1.69, 7.251, 24.095], [0.514, 8.52, 17.094], [8.699, 4.912, 18.808], [-0.059, 4.589, 22.992], [5.191, 8.72, 22.699], [3.441, 4.588, 22.99], [6.941, 0.703, 24.462], [0.005, 9.148, 18.928], [6.941, 4.586, 22.99], [1.689, 6.001, 22.51], [1.691, 1.999, 24.087], [6.942, 9.837, 22.988], [3.44, 3.145, 24.515], [10.0, 6.217, 16.893], [1.81, 2.559, 15.1], [7.011, 8.78, 18.189], [1.429, 7.942, 19.83], [2.594, 8.268, 11.508], [4.936, 1.229, 16.437], [5.681, 1.088, 12.713], [6.916, 2.119, 20.433], [3.324, 8.177, 17.269], [6.855, 3.554, 16.737], [7.5, 6.851, 16.538], [5.89, 4.778, 10.244], [7.67, 2.262, 14.516], [5.434, 9.909, 14.535], [8.635, 7.666, 14.309], [4.494, 5.715, 16.344]]}, "run_times": ["melt and quench of 2 cells with the learned potential PET-MAD, 64 runs (160 atoms): 3,698 to 8,943 s each on 4 vCPUs (AMD EPYC, Intel Xeon).", "r²SCAN relaxation, 128 runs (160 atoms): 133 to 767 s each on 16 vCPUs (AMD EPYC, Intel Xeon).", "HSE06 single point, 4 runs (160 atoms): 456 to 1,087 s each on 16 vCPUs (AMD EPYC, Intel Xeon)."]}